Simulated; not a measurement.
{"formula": "Na2ZnB6O11", "space_group": "C2/c", "property": "Bader charges", "method": {"name": "r²SCAN, with Bader's analysis of the density", "program": "our DFT code", "known_error": "In our tests on over 100 crystals, our DFT code's and VASP's mean charges of an element differed by 0.01 e in the median, and by about 0.3 e at most, in perchlorates, where our DFT code's match a calculation with all the electrons."}, "notes": ["Sites are numbered by element in the order of the structure's list, and are given only where an element's atoms differ by 0.05 e or more.", "A Bader charge is not an oxidation state: in a salt it's usually smaller, and in an alloy it also counts how the atoms share the space.", "Our own script averages the atoms' charges, and gives any maximum of the density on a bond between two like atoms of a non-metal or metalloid to those atoms.", "The remaining notes are on the crystal's structure and ground state.", "The gap in r²SCAN is typically 20 to 30% too narrow, by our tests."], "values": {"mean_charges_e": {"Na": 0.9, "Zn": 1.36, "B": 2.43, "O": -1.61}, "charges_of_unlike_sites_e": {"O1": -1.56, "O2": -1.52, "O3": -1.64, "O4": -1.65, "O5": -1.64, "O6": -1.63}, "mean_basin_volumes_Å3": {"Na": 8.5, "Zn": 12.0, "B": 1.4, "O": 15.6}}, "structure": {"cell": {"a": 10.679, "b": 7.397, "c": 11.443, "beta": 111.96}, "sites": [["Na", "8f", 0.1441, 0.0874, 0.0352], ["Zn", "4e", 0, 0.3663, 0.25], ["B", "8f", 0.0931, 0.2981, 0.5118], ["B", "8f", 0.1188, 0.2937, 0.7361], ["B", "8f", 0.2356, 0.476, 0.1517], ["O", "4e", 0, 0.6274, 0.25], ["O", "8f", 0.022, 0.2351, 0.3962], ["O", "8f", 0.084, 0.2078, 0.6131], ["O", "8f", 0.1772, 0.4493, 0.5315], ["O", "8f", 0.1863, 0.1711, 0.8413], ["O", "8f", 0.2095, 0.453, 0.7496]], "relaxed_in": "r²SCAN", "starting_structure": "a calculated one from the Materials Project"}, "ground_state": {"method": "r²SCAN", "program": "our DFT code", "energy_above_hull_meV_per_atom": 8, "magnetic_order": "none"}, "notes_on_the_results": {"notes": ["The remaining notes are on the crystal's structure and ground state.", "The crystal's relaxation began in space group Cc with 40 atoms in the primitive cell, and ended within 0.03 Å of the higher symmetry of space group C2/c."]}, "run_times": {"this_property": ["Our DFT code, r²SCAN single point with Bader charges (40 atoms, 96 k-points): 32 s on 16 vCPUs (AMD EPYC)."]}}